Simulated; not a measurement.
{"formula": "C10H9Cl2NO3", "space_group": "P-1", "property": "orbital make-up of the electronic states", "method": {"name": "r²SCAN+rVV10, with Löwdin's projections of the states", "program": "our DFT code", "known_error": "In our tests on 61 crystals, our DFT code and VASP agreed within 0.05 eV on a centre and 1 point on a share nine times in ten, but another choice of orbitals often changes a share by 10 to 60% of itself, and typically moves a centre by 0.1 eV, or by 0.3 for an early metal's d and 0.7 for a metal's p."}, "notes": ["Our DFT code projects the states on free atoms' orbitals, made orthogonal by Löwdin's method, and our own script averages over energy, so counts and shares are approximate.", "A shell's centre is the mean energy of the middle 80% of its filled states, over all its element's atoms, and its marks are the means around their 10% and 90% points. Its count includes its share of the bonds, so a formally empty shell has one too.", "What a shell has below the lowest energy that is counted, as in the 2s bands of N, O and F, is left out, so its count can be short.", "Energies are from the valence-band top, and states are counted down to −12 eV. A shell may have gaps between its marks, so its centre is a mean and needn't be a level. Weight in a distant band can pull a mark far out, and the centre too.", "The shares of the highest filled and the lowest empty state are means over any states that are degenerate with them. Those within 0.3 eV can differ, since a flatter band nearby can outweigh that state.", "The rest of the states lies in shells that aren't named, such as most elements' outer s, or in no orbital, as between the atoms.", "The remaining notes are on the crystal's structure and ground state.", "In a crystal of molecules, the gap in r²SCAN+rVV10 was typically 35 to 45% narrower than by G₀W₀ in our tests."], "caution": "The crystal's structure or ground state is in some doubt; see the notes after the results.", "values": {"filled_shells": {"C 2p": {"electrons_per_atom": 2.7, "centre_eV": -4.99, "lower_mark_eV": -9.1, "upper_mark_eV": -1.1}, "H 1s": {"electrons_per_atom": 0.7, "centre_eV": -5.55, "lower_mark_eV": -9.9, "upper_mark_eV": -2.9}, "O 2p": {"electrons_per_atom": 4.3, "centre_eV": -3.99, "lower_mark_eV": -8.5, "upper_mark_eV": -1.2}, "N 2p": {"electrons_per_atom": 1.8, "centre_eV": -7.94, "lower_mark_eV": -8.8, "upper_mark_eV": -6.5}, "Cl 3p": {"electrons_per_atom": 5.0, "centre_eV": -3.6, "lower_mark_eV": -7.3, "upper_mark_eV": -1.8}}, "shares_within_0.3_eV_of_the_valence_band_top_percent": {"C 2p": 70, "O 2p": 22, "H 1s": 6, "Cl 3p": 1, "the rest": 1}, "shares_within_0.3_eV_of_the_conduction_band_bottom_percent": {"O 2p": 43, "N 2p": 27, "C 2p": 26, "H 1s": 1, "the rest": 3}, "shares_of_the_highest_filled_state_percent": {"C 2p": 72, "O 2p": 19, "H 1s": 6, "Cl 3p": 1, "N 2p": 1, "the rest": 1}, "shares_of_the_lowest_empty_state_percent": {"O 2p": 41, "C 2p": 30, "N 2p": 24, "H 1s": 1, "the rest": 4}}, "structure": {"cell": {"a": 7.078, "b": 7.722, "c": 10.607, "alpha": 83.82, "beta": 87.36, "gamma": 65.72}, "sites": [["C", "2i", 0.0609, 0.2374, 0.1256], ["C", "2i", 0.1003, 0.2532, 0.2593], ["C", "2i", 0.1056, 0.649, 0.9421], ["C", "2i", 0.2119, 0.1817, 0.5144], ["C", "2i", 0.2251, 0.0349, 0.4435], ["C", "2i", 0.2627, 0.1451, 0.6419], ["C", "2i", 0.2872, 0.8511, 0.5081], ["C", "2i", 0.3274, 0.9619, 0.7057], ["C", "2i", 0.3372, 0.816, 0.6366], ["C", "2i", 0.3819, 0.9262, 0.8437], ["H", "2i", 0.0397, 0.6551, 0.6928], ["H", "2i", 0.1789, 0.1217, 0.0798], ["H", "2i", 0.1661, 0.3253, 0.4698], ["H", "2i", 0.2192, 0.3091, 0.2646], ["H", "2i", 0.2554, 0.2624, 0.6925], ["H", "2i", 0.2418, 0.9607, 0.9019], ["H", "2i", 0.458, 0.016, 0.8678], ["H", "2i", 0.3901, 0.6703, 0.6796], ["H", "2i", 0.517, 0.223, 0.1295], ["O", "2i", 0.1769, 0.0613, 0.3199], ["O", "2i", 0.2743, 0.5595, 0.5085], ["O", "2i", 0.34, 0.6891, 0.3302], ["N", "2i", 0.3013, 0.6906, 0.4441], ["Cl", "2i", 0.1379, 0.6819, 0.0963], ["Cl", "2i", 0.3093, 0.4594, 0.8848]], "relaxed_in": "r²SCAN+rVV10", "starting_structure": "a measured one from the Crystallography Open Database"}, "ground_state": {"method": "r²SCAN+rVV10", "program": "our DFT code", "energy_above_hull_meV_per_atom": 439, "magnetic_order": "none"}, "notes_on_the_results": {"notes": ["The remaining notes are on the crystal's structure and ground state.", "Its volume ends 9% smaller and its cell's a ends 6% shorter than in the measured structure from which it began. The calculation leaves out thermal and zero-point expansion."]}, "run_times": {"this_property": ["Our DFT code, r²SCAN+rVV10 single point with density of states (50 atoms, 48 k-points, 432-point k-mesh for the density of states): 3.1 min on 16 vCPUs (Intel Xeon)."]}}